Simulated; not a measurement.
{"formula": "FeAl", "space_group": "P4/mmm", "property": "the elastic constants, and the bulk, shear and Young's moduli, in HSE06", "method": {"name": "small strains in HSE06, starting from the crystal as relaxed in HSE06", "program": "dft", "run_in": "HSE06", "as_run": ["There are no reliable elastic constants in HSE06. By its stresses some strain costs next to nothing, or lowers the energy. That shows little in a magnet with next to no gap, since in our tests this calculation made 3 of 14 such crystals seem unstable, bcc Fe and fcc Ni among them."], "in_general": "The crystal is relaxed in HSE06, with D3 dispersion if its ground state is in HSE06+D3 or has layers, chains or molecules, and strained slightly along each independent direction, in its magnetic order. Each cell's atoms are relaxed on a coarse k-mesh, and r²SCAN's change of stress on a fine one corrects for that, except in magnetic, correlated or nearly gapless insulators. The moduli are Hill's means at 0 K. The DFT code relaxes the crystal and each strained cell's atoms, and gives the stresses. Our own scripts combine them and fit the constants."}, "caution": "Some of these results are doubtful; see the notes after them.", "values": {"bulk_modulus_in_HSE06_in_GPa": null, "shear_modulus_in_HSE06_in_GPa": null, "Young's_modulus_in_HSE06_in_GPa": null}, "structure": {"cell": {"a": 3.153, "c": 2.713}, "sites": [["Fe", "1a", 0, 0, 0], ["Al", "1d", 0.5, 0.5, 0.5]], "relaxed_in": "HSE06", "starting_structure": "a measured one from the Crystallography Open Database"}, "notes_on_the_results": {"notes": ["There are no reliable elastic constants in HSE06. By its stresses some strain costs next to nothing, or lowers the energy. That shows little in a magnet with next to no gap, since in our tests this calculation made 3 of 14 such crystals seem unstable, bcc Fe and fcc Ni among them.", "A linear fit to the stresses all the same gives, in GPa, C₁₁ = 95.5, C₁₂ = 171, C₁₃ = 63.4, C₃₃ = 257, C₄₄ = 66.9, C₆₆ = 139 (atoms relaxed under strains of about 2%, x along a and y in the plane of a and b). By those the crystal would be mechanically unstable. These numbers may be far off, and don't count as results."]}, "run_times": {"this_calculation": ["r²SCAN relaxation in a fixed cell for the elastic constants, 5 runs (4 atoms, 7,803 k-points, spin-polarised, 1 step): 12 to 83 s each on 16 vCPUs, summing to 3.0 min.", "HSE06 relaxation in a fixed cell for the elastic constants, 5 runs (4 atoms, 432 k-points, spin-polarised, 1 step): 46 s to 3.8 min each on 16 vCPUs, summing to 8.4 min.", "r²SCAN single point for the elastic constants, 9 runs (4 atoms, spin-polarised): from 3 s (432 k-points) to 7 s (686 k-points) on 4 vCPUs (AMD EPYC), summing to 45 s.", "r²SCAN single point for the elastic constants, 5 runs (4 atoms, 7,803 k-points, spin-polarised): 13 to 43 s each on 16 vCPUs, summing to 2.2 min.", "HSE06 single point for the elastic constants, 4 runs (4 atoms, 686 k-points, spin-polarised): 2.2 to 3.5 min each on 16 vCPUs, summing to 12 min.", "Together these used 6.8 vCPU-hours."]}}